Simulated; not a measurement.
{"material": "amorphous SiO₂/largely crystalline HfO₂ with an oxide layer of 75% Pb and 25% Ta", "family": "dipole layers between amorphous silica and largely crystalline hafnia", "design": {"dopant": "Pb", "codopant": "Ta", "share": 25}, "added_cations_1e14_per_cm2": {"Pb": 5.44, "Ta": 1.81}, "method": "Learned potentials made this structure. NEP89 quenched the two films, and PET-MAD relaxed them, and then, with every mass set to 25 u, melted the middle of the stack at 5000 K, held it at 3200 K for 4.5 ps, cooled it to 1400 K in 9 ps and then to 100 K, and relaxed it. r²SCAN at 500 eV (PAW, Γ point, dipole correction) then relaxed it for up to 12 steps, towards 0.12 eV/Å. Atoms tagged 0 stayed where the potentials put them, and those tagged 2 moved as one body. The undoped stacks' and crystalline oxides' values were calculated beforehand in the DFT code, with the same PAW files. A threshold shift is the vacuum step of a blank, which is the same stack with a layer of HfO₂, less this stack's.", "check_against_measurements": "This method missed its check: for six elements, differences between mean shifts were 0.32 V off, where 0.25 was allowed and predicting no change gives 0.44. That supports a large change's direction, and not its size. The other quantities are unchecked. No measured shift was compared for Pb.", "limits": "There is no silicon channel, gate metal or fixed charge, and the layer was put at the interface by hand. The potentials have no explicit long-range electrostatics. PET-MAD's energies favour large dipoles more than r²SCAN's do, so it probably exaggerates differences between layers. The slab's free faces can set its gap. The melt's height is fixed by an assumed volume for each oxide, which the added thickness mostly repeats.", "note": "This is one small glass. Its step scatters from glass to glass by 0.6 to 1.2 V, depending on the layer, so only the mean of many is a prediction. A state's shares are as the DFT code divides it among the atoms, and another division would give other shares.", "zero_of_the_shifts": "The blank only adds HfO₂ to HfO₂, which should shift nothing, yet its vacuum step lies 0.26 ± 0.05 V from that of the stack with no layer, for an unknown cause. So the zero of these shifts is unsure by about that much, and those from the blank were mostly more negative than the measured ones.", "threshold_shift_of_all_cells_V": {"mean": -0.718, "standard_error": 0.073, "cells": 128, "mean_from_the_stack_with_no_layer": -0.453}, "r2SCAN": {"vacuum_step_hafnia_less_silica_eV": -0.628, "slab_gap_eV": 2.689, "highest_filled_state_shares": {"O": 0.75, "Si": 0.0, "Hf": 0.04, "Pb": 0.2, "Ta": 0.0}, "lowest_empty_state_shares": {"O": 0.32, "Si": 0.02, "Hf": 0.01, "Pb": 0.61, "Ta": 0.04}, "threshold_shift_V": -0.462, "largest_force_left_eV_per_angstrom": 0.063, "dopants": {"Pb": {"effective_coordination_number": 2.74, "oxygen_bond_angstrom": 2.286, "share_of_its_oxygens_on_Si": 0.38, "share_of_its_oxygens_on_Hf": 0.62}, "Ta": {"effective_coordination_number": 5.48, "oxygen_bond_angstrom": 1.963, "share_of_its_oxygens_on_Si": 0.5, "share_of_its_oxygens_on_Hf": 0.58}}, "Si_O_Si_bridges": 42, "oxygens_on_one_Si": 12, "O_O_bonds": 0}, "structure_from_the_learned_potentials": {"cell_angstrom": [10.5, 10.5, 30.0], "elements": "O O O Si O O Si Si O O O O O O Si O O Si Si O O O Si O O Si Si Si Si O O O Si Si O O O O O O O O O Si O Si O O O O O O Si Si Si O Si O Si O Si O O Si O Si Si O O O O O O O Hf Hf O O O Hf O O O Hf O Hf Hf O O O O Hf O Hf O O Hf O Hf O Hf O O Hf O Hf O O O O O O Hf O O O O Hf Hf Hf O O O O O Hf O Hf O O O Hf Hf Hf O O Hf O Hf O O O O O Pb Ta Pb O Pb O O O O O Pb Pb O O O Pb Ta O O", "tags": "0101010001001100011110011111000000101000011100110011001110000000111100112121111221111222211111112111122221221222211122112221111212112112212211211111111111111111111", "positions_angstrom": [[1.491, 1.993, 8.891], [2.644, 3.871, 10.513], [9.067, 2.102, 5.385], [8.195, 8.716, 15.905], [9.126, 8.83, 7.543], [5.536, 6.351, 11.618], [10.117, 4.784, 8.267], [3.852, 3.66, 6.554], [1.049, 8.034, 7.61], [7.293, 7.445, 16.237], [8.272, 7.332, 5.542], [5.706, 0.946, 8.112], [7.782, 10.322, 9.948], [0.347, 10.154, 8.895], [5.2, 6.271, 7.169], [8.322, 10.027, 5.348], [3.523, 3.583, 8.114], [0.842, 0.802, 9.894], [3.208, 3.695, 12.019], [2.257, 2.598, 12.839], [9.701, 6.484, 11.929], [2.605, 4.09, 5.642], [10.39, 8.672, 8.545], [1.863, 0.268, 10.986], [0.094, 4.096, 12.43], [8.784, 0.191, 11.21], [9.179, 7.728, 11.052], [1.348, 3.883, 13.414], [1.323, 4.971, 6.016], [8.034, 4.657, 5.739], [4.728, 7.453, 6.163], [4.507, 6.543, 8.616], [7.152, 0.854, 8.863], [3.943, 8.838, 6.459], [2.706, 7.813, 10.303], [4.949, 4.838, 6.464], [10.026, 4.745, 9.875], [9.481, 3.463, 7.563], [6.614, 1.457, 5.666], [8.233, 0.871, 7.644], [0.058, 4.29, 5.277], [7.626, 7.502, 10.627], [5.413, 0.858, 12.15], [3.929, 7.93, 9.299], [1.112, 4.947, 7.644], [1.286, 8.006, 5.997], [9.941, 1.215, 10.688], [3.985, 1.752, 9.98], [4.82, 10.1, 6.032], [6.773, 6.34, 7.43], [8.093, 0.755, 12.548], [10.103, 7.69, 9.748], [9.26, 3.594, 5.946], [5.319, 1.043, 6.522], [2.866, 2.774, 9.333], [6.289, 8.815, 12.503], [5.268, 1.914, 10.95], [9.29, 6.03, 7.627], [9.034, 8.709, 5.918], [0.013, 8.662, 5.269], [8.076, 6.075, 6.546], [2.578, 8.879, 5.608], [1.52, 6.485, 5.52], [8.101, 0.973, 6.021], [8.075, 4.402, 11.667], [6.125, 7.79, 11.265], [9.577, 4.893, 11.467], [5.208, 8.568, 10.141], [3.565, 8.89, 8.038], [4.25, 2.17, 6.126], [6.64, 2.037, 10.048], [9.393, 9.217, 11.686], [6.908, 5.39, 24.025], [0.038, 5.031, 22.15], [4.195, 5.627, 24.125], [4.846, 8.918, 20.435], [7.936, 9.833, 17.103], [3.804, 2.124, 17.967], [4.958, 10.079, 14.614], [4.312, 1.725, 24.164], [8.219, 0.276, 24.167], [5.916, 0.866, 17.473], [7.43, 3.949, 21.02], [8.938, 7.651, 20.632], [0.851, 3.841, 14.926], [6.977, 7.318, 23.338], [1.413, 3.583, 22.555], [5.274, 7.34, 24.558], [10.493, 3.508, 24.144], [9.456, 1.612, 15.683], [8.877, 7.809, 18.463], [4.591, 1.024, 16.055], [3.096, 10.344, 16.682], [2.294, 0.688, 18.425], [8.453, 1.246, 21.761], [9.552, 0.879, 18.22], [9.57, 9.098, 23.96], [0.561, 4.844, 17.8], [0.39, 5.133, 19.774], [8.991, 5.739, 19.671], [9.82, 1.303, 20.257], [8.036, 8.076, 24.731], [8.322, 6.2, 22.194], [9.186, 5.127, 23.718], [5.703, 1.974, 22.731], [5.34, 1.596, 19.413], [2.726, 2.134, 23.082], [4.906, 5.414, 22.31], [3.342, 5.63, 18.481], [2.341, 5.04, 23.562], [2.99, 0.016, 24.324], [8.495, 9.031, 22.249], [6.397, 3.896, 22.576], [9.578, 9.619, 20.018], [5.02, 8.269, 18.348], [2.159, 4.454, 20.787], [10.269, 6.787, 24.204], [4.185, 8.954, 23.794], [3.998, 5.214, 20.24], [7.837, 1.448, 17.052], [4.643, 3.675, 24.639], [5.503, 0.035, 24.284], [8.03, 3.314, 23.623], [1.301, 0.684, 20.262], [3.383, 9.594, 21.992], [7.868, 4.13, 19.151], [4.889, 3.352, 20.288], [9.397, 1.819, 23.501], [1.278, 2.153, 17.424], [0.218, 0.37, 24.112], [6.738, 1.411, 15.009], [6.756, 7.288, 18.239], [6.839, 0.134, 22.658], [10.424, 3.287, 16.634], [0.499, 7.042, 20.787], [2.889, 7.368, 24.02], [1.699, 0.238, 22.591], [7.322, 2.13, 18.997], [1.305, 6.845, 22.813], [5.81, 8.789, 22.391], [0.353, 1.89, 22.059], [3.902, 7.181, 20.715], [0.847, 8.814, 22.927], [4.422, 2.814, 15.19], [3.097, 8.047, 17.164], [6.442, 10.407, 13.547], [6.255, 3.517, 14.257], [9.907, 3.278, 19.754], [6.526, 4.944, 10.215], [7.946, 9.449, 14.479], [6.384, 5.402, 18.585], [1.184, 9.343, 18.106], [2.634, 4.91, 12.984], [6.895, 7.893, 20.172], [2.766, 9.128, 12.003], [10.101, 0.097, 14.304], [6.08, 0.189, 20.707], [8.431, 3.488, 17.132], [4.844, 3.328, 11.845], [3.017, 4.065, 16.917], [9.808, 9.428, 18.1], [3.896, 0.015, 19.476], [9.841, 8.748, 16.057]]}, "structure_after_r2SCAN": {"cell_angstrom": [10.5, 10.5, 30.0], "elements": "O O O Si O O Si Si O O O O O O Si O O Si Si O O O Si O O Si Si Si Si O O O Si Si O O O O O O O O O Si O Si O O O O O O Si Si Si O Si O Si O Si O O Si O Si Si O O O O O O O Hf Hf O O O Hf O O O Hf O Hf Hf O O O O Hf O Hf O O Hf O Hf O Hf O O Hf O Hf O O O O O O Hf O O O O Hf Hf Hf O O O O O Hf O Hf O O O Hf Hf Hf O O Hf O Hf O O O O O Pb Ta Pb O Pb O O O O O Pb Pb O O O Pb Ta O O", "tags": "0101010001001100011110011111000000101000011100110011001110000000111100112121111221111222211111112111122221221222211122112221111212112112212211211111111111111111111", "positions_angstrom": [[1.491, 1.993, 8.891], [2.653, 3.891, 10.487], [9.067, 2.102, 5.385], [8.368, 8.799, 15.774], [9.126, 8.83, 7.543], [5.546, 6.393, 11.624], [10.117, 4.784, 8.267], [3.852, 3.66, 6.554], [1.049, 8.034, 7.61], [7.474, 7.522, 16.088], [8.272, 7.332, 5.542], [5.706, 0.946, 8.112], [7.783, 10.316, 9.93], [0.366, 10.146, 8.891], [5.2, 6.271, 7.169], [8.322, 10.027, 5.348], [3.523, 3.583, 8.114], [0.852, 0.802, 9.885], [3.278, 3.775, 11.977], [2.348, 2.702, 12.849], [9.693, 6.512, 11.933], [2.605, 4.09, 5.642], [10.39, 8.672, 8.545], [1.871, 0.285, 10.99], [0.15, 4.133, 12.38], [8.798, 0.218, 11.174], [9.177, 7.754, 11.047], [1.422, 4.006, 13.356], [1.323, 4.971, 6.016], [8.034, 4.657, 5.739], [4.728, 7.453, 6.163], [4.507, 6.543, 8.616], [7.152, 0.854, 8.863], [3.943, 8.838, 6.459], [2.716, 7.828, 10.308], [4.949, 4.838, 6.464], [10.003, 4.766, 9.868], [9.481, 3.463, 7.563], [6.614, 1.457, 5.666], [8.233, 0.871, 7.644], [0.058, 4.29, 5.277], [7.632, 7.516, 10.607], [5.432, 0.913, 12.13], [3.936, 7.937, 9.302], [1.112, 4.947, 7.644], [1.286, 8.006, 5.997], [9.95, 1.235, 10.638], [3.996, 1.764, 9.975], [4.82, 10.1, 6.032], [6.773, 6.34, 7.43], [8.114, 0.85, 12.47], [10.105, 7.691, 9.746], [9.26, 3.594, 5.946], [5.319, 1.043, 6.522], [2.868, 2.773, 9.333], [6.328, 8.866, 12.471], [5.29, 1.956, 10.931], [9.29, 6.03, 7.627], [9.034, 8.709, 5.918], [0.013, 8.662, 5.269], [8.076, 6.075, 6.546], [2.578, 8.879, 5.608], [1.52, 6.485, 5.52], [8.101, 0.973, 6.021], [8.089, 4.421, 11.694], [6.141, 7.827, 11.259], [9.587, 4.921, 11.466], [5.22, 8.583, 10.12], [3.565, 8.89, 8.038], [4.25, 2.17, 6.126], [6.664, 2.058, 10.015], [9.399, 9.248, 11.66], [6.989, 5.479, 23.871], [0.116, 5.113, 21.985], [4.277, 5.716, 23.971], [4.93, 9.007, 20.276], [8.099, 9.909, 16.977], [3.961, 2.24, 17.788], [5.076, 10.152, 14.602], [4.393, 1.814, 24.01], [8.301, 0.365, 24.013], [6.067, 0.948, 17.354], [7.504, 4.056, 20.861], [9.022, 7.749, 20.493], [0.934, 4.051, 14.861], [7.058, 7.407, 23.184], [1.495, 3.672, 22.401], [5.355, 7.429, 24.404], [10.575, 3.597, 23.99], [9.592, 1.751, 15.538], [9.015, 7.909, 18.316], [4.725, 1.194, 15.965], [3.167, 10.528, 16.494], [2.406, 0.826, 18.273], [8.535, 1.342, 21.61], [9.74, 0.968, 18.044], [9.651, 9.187, 23.806], [0.664, 5.015, 17.666], [0.466, 5.247, 19.64], [9.067, 5.842, 19.512], [9.899, 1.414, 20.107], [8.117, 8.165, 24.577], [8.404, 6.289, 22.04], [9.267, 5.216, 23.564], [5.784, 2.063, 22.577], [5.48, 1.681, 19.273], [2.807, 2.223, 22.928], [4.987, 5.503, 22.156], [3.525, 5.711, 18.319], [2.423, 5.129, 23.408], [3.072, 0.106, 24.17], [8.576, 9.12, 22.095], [6.479, 3.985, 22.422], [9.692, 9.733, 19.877], [5.148, 8.381, 18.175], [2.235, 4.554, 20.629], [10.35, 6.876, 24.05], [4.266, 9.043, 23.64], [4.069, 5.295, 20.108], [7.992, 1.518, 16.939], [4.724, 3.764, 24.485], [5.585, 0.124, 24.13], [8.112, 3.403, 23.469], [1.396, 0.822, 20.084], [3.466, 9.698, 21.828], [7.963, 4.226, 19.004], [5.004, 3.449, 20.118], [9.478, 1.908, 23.347], [1.436, 2.337, 17.292], [0.299, 0.459, 23.958], [6.881, 1.474, 14.914], [6.883, 7.383, 18.079], [6.921, 0.223, 22.504], [10.533, 3.44, 16.559], [0.575, 7.143, 20.639], [2.97, 7.457, 23.866], [1.78, 0.327, 22.437], [7.495, 2.181, 18.889], [1.387, 6.934, 22.659], [5.892, 8.878, 22.237], [0.431, 1.983, 21.895], [3.982, 7.277, 20.553], [0.929, 8.903, 22.773], [4.673, 2.988, 15.067], [3.26, 8.242, 16.93], [6.531, 10.478, 13.506], [6.585, 3.651, 14.27], [10.003, 3.384, 19.563], [6.531, 4.971, 10.242], [8.078, 9.54, 14.361], [6.531, 5.49, 18.327], [1.357, 9.432, 17.981], [2.688, 5.027, 12.879], [6.994, 7.96, 20.016], [2.8, 9.15, 12.006], [10.251, 0.213, 14.212], [6.179, 0.265, 20.55], [8.514, 3.574, 16.985], [4.9, 3.409, 11.756], [3.165, 4.22, 16.736], [9.977, 9.515, 17.982], [4.011, 0.121, 19.287], [10.014, 8.859, 15.906]]}, "run_times": ["melt and quench of 2 cells with the learned potential PET-MAD, 64 runs (163 atoms): 2,686 to 6,185 s each on 4 vCPUs (AMD EPYC).", "r²SCAN relaxation, 128 runs (163 atoms): 104 to 767 s each on 16 vCPUs (AMD EPYC, Intel Xeon).", "HSE06 single point, 4 runs (163 atoms): 394 to 766 s each on 16 vCPUs (AMD EPYC, Intel Xeon)."]}